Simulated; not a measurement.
{"formula": "K3Au5In", "space_group": "Imma", "property": "orbital make-up of the electronic states", "method": {"name": "r²SCAN, with Löwdin's projections of the states", "program": "our DFT code", "known_error": "In our tests on 61 crystals, our DFT code and VASP agreed within 0.05 eV on a centre and 1 point on a share nine times in ten, but another choice of orbitals often changes a share by 10 to 60% of itself, and typically moves a centre by 0.1 eV, or by 0.3 for an early metal's d and 0.7 for a metal's p."}, "notes": ["Our DFT code projects the states on free atoms' orbitals, made orthogonal by Löwdin's method, and our own script averages over energy, so counts and shares are approximate.", "A shell's centre is the mean energy of the middle 80% of its filled states, over all its element's atoms, and its marks are the means around their 10% and 90% points. Its count includes its share of the bonds, so a formally empty shell has one too.", "Energies are from the Fermi level, and states are counted down to −12 eV, or −17 for K 3p, In 5s and In 5p. A shell may have gaps between its marks, so its centre is a mean and needn't be a level. Weight in a distant band can pull a mark far out, and the centre too.", "Densities of states are of both spins, and are converged to about 5%, except beside narrow peaks and in dips. Those at the Fermi level are averaged over about 0.1 eV, so beside a steep edge they take in its tail.", "The empty d shell of K isn't projected on, though those of Ca, Sr and Ba are. So the other atoms' figures take in part of that weight, and can read up to about a fifth higher than they would beside one of those three.", "These states are calculated without spin–orbit coupling, which would split Au 5d and In 5p."], "caution": "Some of these results are doubtful; see the notes after them.", "values": {"filled_shells": {"K 3p": {"electrons_per_atom": 6.0, "centre_eV": -15.05, "lower_mark_eV": -15.3, "upper_mark_eV": -14.9}, "Au 5d": {"electrons_per_atom": 9.8, "centre_eV": -4.18, "lower_mark_eV": -5.7, "upper_mark_eV": -2.9}, "In 5s": {"electrons_per_atom": 1.3, "centre_eV": -5.39, "lower_mark_eV": -7.2, "upper_mark_eV": -2.1}, "In 5p": {"electrons_per_atom": 2.4, "centre_eV": -1.99, "lower_mark_eV": -5.4, "upper_mark_eV": -0.4}}, "states_at_the_fermi_level_per_eV_per_atom": 0.28, "mean_states_per_eV_per_atom_in_ranges_from_the_fermi_level": {"−1.5 to 0 eV": 0.26, "−0.3 to 0 eV": 0.25, "0 to 0.3 eV": 0.23, "0 to 1.5 eV": 0.29}, "shares_at_the_fermi_level_percent": {"Au 5d": 16, "In 5p": 13, "In 5s": 3, "the rest": 68}, "states_at_the_fermi_level_per_eV_per_atom_of_its_element": {"Au 5d": 0.08, "In 5s": 0.068, "In 5p": 0.34}}, "structure": {"cell": {"a": 5.58, "b": 19.774, "c": 8.469}, "sites": [["K", "4e", 0, 0.25, 0.379], ["K", "8h", 0, 0.0869, 0.6222], ["Au", "4a", 0, 0, 0], ["Au", "8g", 0.25, 0.0631, 0.25], ["Au", "8h", 0, 0.145, 0.037], ["In", "4e", 0, 0.25, 0.8365]], "relaxed_in": "r²SCAN", "starting_structure": "a measured one from the Crystallography Open Database"}, "ground_state": {"method": "r²SCAN", "program": "our DFT code", "energy_above_hull_meV_per_atom": 0, "magnetic_order": "none"}, "notes_on_the_results": {"notes": ["Within 1.5 eV of the Fermi level the density of states, per eV and atom and averaged over about 0.1 eV, is highest (0.46) at +1.15 eV. Within 1.5 eV of the Fermi level it is lowest (0.11) at +0.40 eV.", "The rest of the states lies in shells that aren't named, such as most elements' outer s, or in no orbital, as between the atoms. At the Fermi level it is so large that the named shells are a poor description. Most metals' empty p shells aren't projected on, so their neighbours' counts and shares take in part of that weight."]}, "run_times": {"this_property": ["Our DFT code, r²SCAN single point with density of states (18 atoms, 7×7×7 k-mesh, 12×12×12 k-mesh for the density of states): 2.2 min on 16 vCPUs (AMD EPYC)."]}}